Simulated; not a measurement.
{"formula": "RbBa4F10", "space_group": "I4/mmm", "property": "relaxed structure and formation energy", "method": {"name": "r²SCAN", "program": "dft", "known_error": "On oxides and halides in our tests, it missed measured formation enthalpies by 0.07 eV per atom and volumes by 1% on average. Its competing phases and elements may have used any of our builds. Put on one zero, their energies agreed within 0.13 meV per atom in nine of ten, but about one magnetic run in fifty ended in another state."}, "notes": ["A learned potential took the relaxation's first steps, and DFT finished it. No distortion of lower symmetry was looked for, except any that an order of spins or orbitals brings, so the crystal may be unstable against one.", "The hull is built from a list of measured and predicted phases of these elements, in the same method. Most of those were relaxed by a learned potential and then loosely by DFT, which in a few left the potential's cell as it was.", "The states at the Fermi level are averaged over about 0.1 eV.", "A label such as Ba1 counts that element's sites, in the structure's order.", "The formation energy is relative to bcc Rb, bcc Ba and F₂ molecules.", "Our list of phases has no other structure of this formula, so none was compared.", "r²SCAN can give a metal moments that are too large, or that the real one lacks, and can choose the wrong order."], "caution": "Some of these results are doubtful; see the notes after them.", "structure": {"cell": {"a": 4.372, "c": 32.151}, "sites": [["Rb", "2a", 0, 0, 0], ["Ba", "4e", 0, 0, 0.2017], ["Ba", "4e", 0, 0, 0.3949], ["F", "4d", 0, 0.5, 0.25], ["F", "8g", 0, 0.5, 0.0575], ["F", "8g", 0, 0.5, 0.1535]], "relaxed_in": "r²SCAN", "before_relaxation": {"source": "a calculated one from the Alexandria database", "space_group": "I4/mmm", "cell": {"a": 4.444, "c": 32.368}, "sites": [["Rb", "2a", 0, 0, 0], ["Ba", "4e", 0, 0, 0.2015], ["Ba", "4e", 0, 0, 0.3962], ["F", "4d", 0, 0.5, 0.25], ["F", "8g", 0, 0.5, 0.0577], ["F", "8g", 0, 0.5, 0.1534]]}}, "values": {"formation_energy_eV_per_atom": -3.699, "energy_above_hull_meV_per_atom": 56, "cohesive_energy_eV_per_atom": 4.88, "band_gap_eV": 0.0, "states_at_fermi_level_per_eV_per_atom": 0.33, "unenhanced_sommerfeld_coefficient_mJ_per_K2_per_mol_of_atoms": 0.78, "density_g_per_cm3": 4.46, "volume_Å3_per_atom": 20.49, "magnetic_order": "antiferromagnetic", "kind_of_order_is_decided_in_this_method": false, "net_moment_μB_per_formula_unit": 0.0, "dimensions_of_bonding": 3, "is_polar": false, "nearest_neighbours_Å": {"Ba–F": 2.67, "Rb–F": 2.86}, "neighbours": {"Rb": "8 F at 2.86 Å [RbF₈ cube]", "Ba1": "8 F at 2.68 Å [BaF₈ cube]", "Ba2": "8 F (4 at 2.67 and 4 at 2.68 Å) [BaF₈ cube]", "F1": "4 Ba at 2.68 Å", "F2": "2 Ba at 2.67 Å and 2 Rb at 2.86 Å", "F3": "4 Ba at 2.68 Å"}, "lowest_mixture_of_other_formulas": [{"formula": "BaF2", "space_group": "Fm-3m", "share_of_atoms": 0.8, "formation_energy_eV_per_atom": -4.183, "structure_is_from": "the Materials Project"}, {"formula": "RbF2", "space_group": "I4/mmm", "share_of_atoms": 0.2, "formation_energy_eV_per_atom": -2.038, "structure_is_from": "Alexandria"}], "energy_above_that_mixture_meV_per_atom": 56}, "notes_on_the_results": {"notes": ["Through its 8 F, Ba1 shares edges with 12 Ba. Through its 8 F, Ba2 shares edges with 8 Ba. That count leaves out Rb.", "The magnetic order is undecided, since the lowest states are too close to rank with confidence.", "A distortion to a lower symmetry strains the crystal by up to 2.2%, which is averaged out in the structure that is given.", "Its Fermi level lies about 0.2 eV below a gap of about 7.1 eV, with 1 hole between them for every 15 atoms. The crystal's carriers and moments are those of holes in its anions' p bands. A functional without exact exchange spreads such holes too far, and so can a hybrid on the same symmetric structure. A real crystal would probably trap them, on single anions or in bonds between two, and not be a magnetic metal."]}, "run_times": {"relaxation_and_ground_state": ["The learned potential PET-MAD, first guess at the structure, which DFT may not use (15 atoms): 13 s on 4 vCPUs (AMD EPYC).", "r²SCAN single point, 8 runs (15 atoms): from 11 s (81 k-points, light settings) to 60 s (81 k-points, spin-polarised, light settings) on 4 vCPUs, summing to 3.5 min.", "r²SCAN single point, 16 runs (spin-polarised): from 9 s (30 atoms, 64 k-points, light settings) to 2.6 min (30 atoms, 144 k-points) on 16 vCPUs, summing to 10 min.", "r²SCAN relaxation, 2 runs (spin-polarised): 11 s (15 atoms, 144 k-points, 6 steps) and 40 s (30 atoms, 60 k-points, 5 steps) on 16 vCPUs.", "r²SCAN single point with band energies (15 atoms, 288 k-points, bands at 151 k-points, spin-polarised): 65 s on 16 vCPUs (Intel Xeon).", "Together these used 3.4 vCPU-hours."]}}